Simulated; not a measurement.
{"formula": "Li2CO3", "space_group": "C2/c", "property": "relaxed structure and ground state", "method": {"name": "PBEsol", "program": "dft", "in_general": "The crystal is relaxed with density functional theory in a plane-wave PAW code, using PBEsol, a GGA functional, with spin. DFT starts from a learned potential's guess (PET-MAD or PET-OMat) where that lies near the starting structure, and from the starting structure too where the guess goes far. A few collinear magnetic orders are tried wherever a moment survives, and the relaxation keeps the starting symmetry unless such an order lowers it. All this is at 0 K, for perfectly ordered crystals, without zero-point energy, spin–orbit coupling, a Hubbard U or long-range dispersion forces."}, "values": {"volume_Å3_per_atom": 9.71, "density_g_per_cm3": 2.11, "formation_energy_eV_per_atom": -1.957, "band_gap_eV": 5.08, "least_direct_gap_eV": 5.21, "magnetic_order": "none"}, "structure": {"cell": {"a": 8.328, "b": 4.98, "c": 6.166, "beta": 114.32}, "sites": [["Li", "8f", 0.1972, 0.0515, 0.3367], ["C", "4e", 0, 0.5651, 0.25], ["O", "4e", 0, 0.8215, 0.25], ["O", "8f", 0.1472, 0.4343, 0.3134]], "relaxed_in": "PBEsol", "starting_structure": "a measured one from the Crystallography Open Database", "before_relaxation": {"space_group": "C2/c", "cell": {"a": 8.353, "b": 4.974, "c": 6.189, "beta": 114.68}, "sites": [["Li", "8f", 0.1955, 0.0557, 0.3312], ["C", "4e", 0, 0.5676, 0.25], ["O", "4e", 0, 0.8231, 0.25], ["O", "8f", 0.1468, 0.4366, 0.3136]]}}, "measured": ["Measured at an unlisted temperature: a = 8.353 Å, b = 4.974 Å, c = 6.189 Å and β = 114.68° (Idemoto et al., Journal of Physics and Chemistry of Solids, 1998; COD 9009642). The relaxed volume is 0.3% smaller. In the measured cell, the relaxed fractional coordinates put every atom within 0.04 Å of its measured place."], "notes_on_the_results": {"notes": ["Relaxed Li₂CO₃: space group C2/c, 12 atoms in the primitive cell, 9.71 Å³ per atom, 2.11 g/cm³", "Neighbours: Li has 4 O at 1.89 to 2.01 Å [LiO₄ tetrahedron, angles 94 to 116°]. C has 3 O (1 at 1.28 and 2 at 1.30 Å). O1 has 1 C at 1.28 Å and 2 Li at 1.89 Å. O2 has 1 C at 1.30 Å and 3 Li (1 at 1.94, 1 at 1.97 and 1 at 2.01 Å). The shortest Li–Li distance is 2.70 Å.", "Formation energy: −1.957 eV per atom, from bcc Li (space group Im-3m), graphite (space group P6_3/mmc) and O₂ molecules.", "Magnetism: no moments survive from a start with parallel spins.", "Band gap (PBEsol): 5.08 eV, indirect, from a point near k = (0, 0.69, 0) to a point near k = (0.26, 0, −0.08). The least direct gap is 5.21 eV, at a point near k = (0.33, 0, −0.15). Here k is in the reciprocal axes of the conventional cell."]}, "run_times": {"this_calculation": ["PBEsol single point, 2 runs (12 atoms): 4 s (72 k-points, spin-polarised) and 6 s (320 k-points) on 4 vCPUs (AMD EPYC).", "PBEsol relaxation (12 atoms, 72 k-points, 7 steps): 5 s on 4 vCPUs (AMD EPYC).", "PBEsol single point with band energies, 3 runs (12 atoms, 72 k-points): from 3 s (bands at 20 k-points) to 7 s (bands at 169 k-points) on 4 vCPUs (AMD EPYC), summing to 13 s.", "Together these used 1.9 vCPU-minutes."]}}